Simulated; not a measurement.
{"fragment": "NH2", "formula": "H2N", "face": "RhAl(110)", "about": "Part of a network of reactions for the thermal atomic layer deposition of RhAl on itself. The slab was cut from the crystal at rev-vdW-DF2's lattice (a = 2.990 Å), and is 6.4 Å thick, with its lowest 50% of atoms held and Al and Rh outermost. In rev-vdW-DF2 it had the lowest surface energy of 8 endings of 5 low-index faces that aren't polar, each in its smallest cell, at chemical potentials midway between those of the film's equilibria with its two neighbouring solids. In rev-vdW-DF2's tests of this slab with Cl, CO and an adatom, a finer k-mesh than the energies' moved an energy of adsorption by up to 0.04 eV (2.3%), a wider cell (where the site was the same) by 0.009 eV (0.5%), and more held layers by 0.06 eV (3.7%), where the percentages are of those energies' mean size.", "method": "Plane-wave PAW DFT. rev-vdW-DF2 made the structures and vibrations, from starts that learned potentials proposed, and r²SCAN+rVV10, optB88-vdW and RPBE are single points on those structures. optB88-vdW is close kin to rev-vdW-DF2, so their agreement shows little, and RPBE has no dispersion, so it binds large fragments too weakly. A star marks what is adsorbed. Each fragment is alone in its cell on a clean face, where a film that grows is crowded and rough. Energies are electronic, with no zero-point energy unless they say so. The slab is Al32Rh32, with its lowest 32 atoms held, in a cell of 1.01 nm² by 22.5 Å, with a dipole correction. Its k-mesh is 2×2 shifted for structures and 3×3 for energies, which are extrapolated from a Gaussian smearing of 0.2 eV. Each energy had a search for lower electronic states. rev-vdW-DF2's also tested for a magnet, and the other methods have spin only where it found one. Free molecules and solids were relaxed in rev-vdW-DF2 too, in cells and meshes of their own, and each method has one cutoff for them and the slab. Atoms count as bonded within 1.22 times the sum of their covalent radii plus 0.1 Å, and hollows of different stacking aren't told apart. Wavenumbers are with the slab held still, so by the reduced mass the stretch of a bond to one of its atoms is too low, by up to about half where that atom is much the lighter.", "search": "The learned potential PET-MAD relaxed 32 starts, which were made by docking it at random sites. It then tried 16 changes to the lowest. Another learned potential relaxed 96 more starts. DFT relaxed 2 of the proposed structures.", "known_errors": ["Against 9 binding energies of H, O and small molecules on Ru, Rh and Ir, derived from measurements, the mean absolute error was 0.33 eV (29% of the mean size) in rev-vdW-DF2, 0.49 (43%) in r²SCAN+rVV10, 0.33 (29%) in optB88-vdW and 0.29 (25%) in RPBE. In rev-vdW-DF2, all of them were too strong. RPBE's error is mostly that of NH₃ and two alkanes, which it binds too weakly or not at all. In rev-vdW-DF2, 7 differences between them of over 0.2 eV (0.61 on average) were 25% off, and 100% had the right sign. So rev-vdW-DF2 missed our pass mark (0.2 eV and 25%, with differences under 50% off and 85% right in sign). Trends between faces are barely tested. No measured case had a halogen, a precursor or a large ligand, or was on Mo or a compound.", "A random 75 early fragments were searched again, about three times as hard and from another seed. In rev-vdW-DF2 that found a state over 0.1 eV lower (3% of a mean formation energy) in 6 of them, by at most 0.8 eV. The larger ones among them had had about 50 to 65 starts on PET-MAD, where later ones have 112."], "formation_energy_eV": {"reaction": "NH3(g) → NH2* + 0.5 H2(g)", "rev-vdW-DF2": -0.51, "r²SCAN+rVV10": -0.58, "optB88-vdW": -0.55, "RPBE": -0.01, "range": "0.57 eV, 138% of their mean size (0.07 eV without RPBE)", "signs": "too near zero to tell"}, "in_rev-vdW-DF2": {"bonded": "N to 1 Al and 1 Rh", "bonds_to_the_slab_Å": {"N1–Al(s)": [1.92], "N1–Rh(s)": [2.22]}, "own_bonds_Å": {"N1–H2": 1.02, "N1–H3": 1.02}, "bader_charge_e": -0.63, "bader_charges_e": {"N1": -1.34, "H2": 0.36, "H3": 0.36}, "work_function_eV": {"clean": 5.05, "with_it": 4.63}, "d_band_centre_of_the_bonded_atoms_when_clean_eV": -1.61, "largest_move_of_a_slab_atom_Å": 0.17, "wavenumbers_cm-1": "171 294 469 610 642 721 1515 3357 3442", "poses_and_their_eV_above_it_on_the_structures_mesh": [["N to 1 Al and 1 Rh", 0.0], ["N to 2 Al", 0.39]], "structure_Å": "N1 0.00 0.00 1.59; H2 -0.13 -0.82 2.19; H3 -0.09 0.83 2.17; Al(s) 1.28 -0.06 0.16; Rh(s) -1.42 0.09 -0.12"}, "run_times": ["a search for a fragment's poses with the learned potential PET-MAD (67 atoms): 63 s on 16 vCPUs (AMD EPYC).", "relaxations with a learned potential, and not DFT (67 atoms): 7 s on one shared H100.", "rev-vdW-DF2 relaxation of a slab, 3 runs (64 to 67 atoms): 21 to 55 s each on 16 vCPUs (AMD EPYC, Intel Xeon).", "rev-vdW-DF2 single point on a slab, with a search for lower electronic states, 3 runs (64 to 67 atoms): 12 to 704 s each on 16 vCPUs (AMD EPYC, Intel Xeon).", "r²SCAN+rVV10 single point on a slab, with a search for lower electronic states, 2 runs (64 to 67 atoms): 55 to 119 s each on 16 vCPUs (AMD EPYC, Intel Xeon).", "optB88-vdW single point on a slab, with a search for lower electronic states, 2 runs (64 to 67 atoms): 19 to 48 s each on 16 vCPUs (AMD EPYC, Intel Xeon).", "RPBE single point on a slab, with a search for lower electronic states, 2 runs (64 to 67 atoms): 16 to 19 s each on 16 vCPUs (AMD EPYC).", "rev-vdW-DF2 force constants of an adsorbate by finite differences in the DFT code (67 atoms): 110 s on 16 vCPUs (AMD EPYC)."]}